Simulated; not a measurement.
{"material": "amorphous Hf₄₇Zr₂₈Ta₁₃Al₁₂ oxide", "nominal_atomic_percent": {"Al": 3.99, "Hf": 15.64, "O": 66.72, "Ta": 4.33, "Zr": 9.32}, "how_its_cells_were_made": "The learned potential PET-MAD-S 1.6 cooled 6 melts of about 98 atoms (starting temperature 4000 to 4500 K) at 88 to 99 K/ps, with its pressure corrected to DFT's, to 45% of their starting temperature, and then to 300 K in a few ps. VASP, in r²SCAN+rVV10 without spin, then relaxed each glass's atoms and volume at 0 K. Springs kept the hot anions from pairing. So fast a quench leaves more disorder than a real glass has, and the composition may really crystallise or unmix.", "cells": 6, "density": {"method": "The volume that VASP's r²SCAN+rVV10 gave after the learned potential's quench.", "known_error": "It was 4% from the measured density (root mean square) in 45 oxide glasses and dense films.", "g_per_cm3": 7.54}, "thermal_conductivity": {"method": "Calculated by the harmonic theory of Allen and Feldman, in r²SCAN+rVV10 without spin, by our plane-wave PAW DFT code. That relaxed each cell's atoms again at its volume, to 0.003 eV/Å, and found its force constants by perturbation theory, at 500 eV and Γ. They were interpolated to 4×4×4 wavevectors, with the long-ranged forces of the Born charges. A mode's diffusivity sums its couplings to the others by the heat flux, and we gave that sum's delta function a Gaussian's standard deviation of 1.2 meV, which is four spacings of the lower half of the modes. The modes have Bose–Einstein statistics, and the structure is frozen at every temperature. Anharmonicity, the long free paths of sound waves, any electrons' heat and a film's interfaces are left out.", "known_error": "It usually reads low, and it failed its check on films. For about 55 bulk oxide glasses at room temperature, it gave a median 0.8 of the measured value, and 0.65 to 1.1 for eight in ten. About a quarter of those were measured as diffusivities, which we multiplied by our own heat capacities. For 19 oxide and nitride films the median was 0.8 too, but that range was 0.5 to 1.6, and it predicted the changes between one laboratory's films no better than assuming none. In–Zn and In–Ga–Zn oxides read 0.45 to 0.75, and no oxide of Hf or Zr could be checked. Other temperatures are nearly unchecked, and the cold values can be much lower still, as Si₃N₄'s was at 100 K.", "numerical_tests": "In tests on three to fourteen oxide cells each, other k-points, a higher cutoff or HSE06 moved the value at 300 K by under 2%. Twice the atoms moved Al₂O₃'s by 2%, and SiO₂'s by −1 ± 8%. VASP's force constants, with our own sum, agreed within 3% in two cells.", "cautions": ["Some of these results are doubtful; see the notes after them."], "at_300_k_w_per_m_k": 0.847, "its_standard_error_over_the_cells": 0.02, "by_cell_at_300_k_w_per_m_k": {"1": 0.777, "2": 0.867, "3": 0.863, "4": 0.872, "5": 0.835, "6": 0.869}, "thermal_diffusivity_at_300_k_mm2_per_s": 0.34, "by_temperature_w_per_m_k": {"100 K": 0.396, "150 K": 0.559, "200 K": 0.685, "250 K": 0.779, "300 K": 0.847, "400 K": 0.934, "500 K": 0.983, "600 K": 1.01}, "notes_on_the_results": {"cautions": ["In cell 4, some interpolated modes away from Γ are imaginary, and are left out."]}}, "minimum_thermal_conductivity": {"method": "Cahill and Pohl's formula, for comparison, with the speeds of sound from Voigt's averages of VASP's r²SCAN+rVV10 elastic constants. For those a learned potential proposed how the ions follow a strain.", "known_error": "For about 75 oxides and nitrides, the value at 300 K was a median 1.0 times the measured one, and 0.7 to 1.6 for eight in ten. Such cells' Young's moduli average about a fifth under the measured ones, so the speeds are probably a tenth low.", "longitudinal_and_transverse_speeds_km_per_s": [4.98, 2.57], "at_300_k_w_per_m_k": 0.94, "at_high_temperature_w_per_m_k": 1.1}, "thermodynamics": {"method": "Our harmonic sums over the same r²SCAN+rVV10 modes of our DFT code, at constant volume.", "known_error": "They weren't checked against measurements. They leave out anharmonicity, expansion, the glass transition and the configurational entropy.", "heat_capacity_j_per_g_k": {"100 K": 0.132, "150 K": 0.202, "200 K": 0.257, "250 K": 0.299, "300 K": 0.33, "400 K": 0.371, "500 K": 0.394, "600 K": 0.408}, "vibrational_entropy_at_300_k_j_per_k_and_mole_of_atoms": 19.1, "zero_point_energy_mev_per_atom": 70.9}, "vibrations": {"method": "Our sums over the same harmonic r²SCAN+rVV10 modes and Allen–Feldman diffusivities of our DFT code, with the cells pooled. A participation ratio is 1 where all atoms share a mode's energy equally.", "known_error": "They weren't checked against measurements. In four cells of various glasses, VASP's wavenumbers agreed within about 5 cm⁻¹ (root mean square). So small a cell describes the lowest band poorly, and overstates a localised mode's participation ratio.", "columns": ["per cent of the modes", "their mean diffusivity in mm²/s", "per cent of the conductivity at 300 K", "their mean participation ratio at Γ", "per cent of the infrared intensity at Γ, by the Born charges of every cell"], "by_wavenumber_per_cm": {"0 to 50": [1.6, 0.881, 5.5, 0.16, 0.1], "50 to 100": [6.9, 0.484, 13.2, 0.22, 0.7], "100 to 150": [9.2, 0.385, 13.7, 0.26, 1.4], "150 to 200": [8.4, 0.342, 10.7, 0.34, 3.3], "200 to 250": [8.3, 0.297, 8.9, 0.38, 5.6], "250 to 300": [7.6, 0.293, 7.6, 0.38, 9.7], "300 to 350": [7.2, 0.291, 6.8, 0.38, 12.1], "350 to 400": [6.8, 0.301, 6.3, 0.37, 12.2], "400 to 450": [6.9, 0.305, 6.0, 0.35, 10.0], "450 to 500": [6.9, 0.305, 5.5, 0.34, 10.8], "500 to 550": [6.6, 0.295, 4.7, 0.32, 9.9], "550 to 600": [5.3, 0.296, 3.4, 0.29, 7.1], "600 to 650": [4.3, 0.291, 2.5, 0.27, 5.5], "650 to 700": [3.4, 0.325, 2.0, 0.29, 3.1], "700 to 750": [3.5, 0.292, 1.6, 0.26, 2.5], "750 to 800": [3.0, 0.26, 1.1, 0.19, 2.6], "800 to 850": [2.2, 0.178, 0.5, 0.13, 1.7], "850 to 900": [1.4, 0.108, 0.2, 0.07, 1.1], "900 to 950": [0.4, 0.046, 0.0, 0.03, 0.5], "950 to 1000": [0.1, 0.01, 0.0, 0.05, 0.1]}}, "dielectric_response": {"method": "Perturbation theory in r²SCAN+rVV10 by our DFT code, on a shifted 2×2×2 mesh, with the ions' part from the harmonic modes at Γ. One soft mode can dominate that part in a cell, so these are medians over every cell.", "known_error": "These weren't themselves checked against measurements. In 356 oxide cells both constants were a median 2% above those of a method in VASP, whose static constant erred by about 25% against measured oxides. That one was 1.6 to 1.8 times too high for five of nine films with much La or Zr, and only 0.4 to 0.6 of the four highest measured constants, those of Nb₂O₅, SrTa₂O₆, LaLuO₃ and a bismuth borate.", "electronic_dielectric_constant": 4.33, "static_dielectric_constant": 19.9, "mean_born_charges_e": {"Al": 3.16, "Hf": 4.99, "O": -2.45, "Ta": 5.89, "Zr": 5.12}}, "run_times": ["r²SCAN+rVV10 relaxation, perturbation theory with a field and Allen–Feldman sums in our DFT code, 6 runs (96 to 99 atoms): 550 to 840 s each on 16 vCPUs (AMD EPYC)."]}